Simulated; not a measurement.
{"formula": "ZnScGaO4", "space_group": "R3m", "property": "infrared spectrum", "method": {"name": "r²SCAN, from the harmonic vibrations at Γ and the Born charges", "program": "dft", "known_error": "In our tests of r²SCAN on 200 measured infrared and Raman lines of 41 crystals, half of the frequencies were within 1.6% and nine in ten within 7%, soft ones worst, but no intensity was compared with a measurement."}, "notes": ["By symmetry, the optical modes are 6A1 + 6E, seen in both Raman and infrared spectra.", "Only a few kinds of bond are examined in naming a mode's motion, so it may also stretch others.", "The lines are at their harmonic, transverse frequencies. Stability away from Γ wasn't calculated. Intensities are areas, averaged over directions and for a mole of the formula as it's written. A relative one has the largest as 100. Brackets give the direction of the field that is absorbed. Only the main shares of the kinetic energy are given.", "The remaining notes are on the crystal's structure and ground state.", "The gap in r²SCAN is typically 20 to 30% too narrow, by our tests."], "values": {"infrared_active_lines": 12, "strongest_line_cm-1": 315, "its_intensity_km_per_mol": 2260, "total_intensity_km_per_mol": 5304, "highest_polar_longitudinal_frequency_cm-1": 696, "lines": [{"frequency_cm-1": 105, "symmetry": "E (⊥ c)", "relative_intensity": 0, "raman_active": true, "kinetic_energy": "Zn 45%, Sc 35%, O 19%"}, {"frequency_cm-1": 143, "symmetry": "E (⊥ c)", "relative_intensity": 0, "raman_active": true, "kinetic_energy": "Ga 55%, Sc 17%, Zn 16%"}, {"frequency_cm-1": 195, "symmetry": "A1 (∥ c)", "relative_intensity": 16, "raman_active": true, "kinetic_energy": "O 42%, Zn 32%"}, {"frequency_cm-1": 274, "symmetry": "A1 (∥ c)", "relative_intensity": 3, "raman_active": true, "kinetic_energy": "Sc 51%, Zn 35%"}, {"frequency_cm-1": 315, "symmetry": "E (⊥ c)", "relative_intensity": 100, "raman_active": true, "kinetic_energy": "O 71%, Sc 28%"}, {"frequency_cm-1": 322, "symmetry": "A1 (∥ c)", "relative_intensity": 34, "raman_active": true, "kinetic_energy": "Ga 51%, O 45%"}, {"frequency_cm-1": 407, "symmetry": "E (⊥ c)", "relative_intensity": 6, "raman_active": true, "kinetic_energy": "O 97%"}, {"frequency_cm-1": 426, "symmetry": "E (⊥ c)", "relative_intensity": 32, "raman_active": true, "kinetic_energy": "O 87%", "motion": "stretches Zn–O"}, {"frequency_cm-1": 510, "symmetry": "A1 (∥ c)", "relative_intensity": 14, "raman_active": true, "kinetic_energy": "O 94%"}, {"frequency_cm-1": 595, "symmetry": "E (⊥ c)", "relative_intensity": 23, "raman_active": true, "kinetic_energy": "O 87%", "motion": "stretches Ga–O"}, {"frequency_cm-1": 623, "symmetry": "A1 (∥ c)", "relative_intensity": 5, "raman_active": true, "kinetic_energy": "O 86%"}, {"frequency_cm-1": 665, "symmetry": "A1 (∥ c)", "relative_intensity": 0, "raman_active": true, "kinetic_energy": "O 95%", "motion": "stretches Ga–O and Zn–O"}]}, "structure": {"cell": {"a": 3.271, "c": 25.517}, "sites": [["Zn", "3a", 0, 0, 0], ["Sc", "3a", 0, 0, 0.2169], ["Ga", "3a", 0, 0, 0.4347], ["O", "3a", 0, 0, 0.102], ["O", "3a", 0, 0, 0.3575], ["O", "3a", 0, 0, 0.5113], ["O", "3a", 0, 0, 0.9234]], "relaxed_in": "r²SCAN", "starting_structure": "a calculated one, made by putting other elements into a structure from the Materials Project or the Crystallography Open Database and relaxing it with the learned potential PET-OMat"}, "ground_state": {"method": "r²SCAN", "program": "dft", "energy_above_hull_meV_per_atom": 36, "magnetic_order": "none"}, "notes_on_the_results": {"notes": ["The Born charges, as means over directions and each element's atoms, are 2.14 for Zn, 3.79 for Sc, 3.07 for Ga and −2.25 for O. A line's dipole needn't follow from the mean Born charges, since their principal values run from 2.95 to 4.22 for Sc."]}, "run_times": {"this_property": ["r²SCAN DFPT Γ-point phonons, permittivity and Born charges with their ground state (7 atoms, 256 k-points, further k-points of its own for the field's response): 41 s on 4 vCPUs (Intel Xeon Platinum 8375C)."]}}